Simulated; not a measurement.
{"formula": "Cs2MnI2Br4", "space_group": "I4/mmm", "property": "magnetic ordering temperature, exchange couplings and magnons", "method": {"name": "r²SCAN+U+rVV10 (U = 1.7 eV on Mn) fit to collinear orders' energies, with a classical Monte Carlo", "program": "The DFT code and UppASD 6.0.2", "known_error": "On oxides and fluorides with a U it was mostly too low, and came within a quarter of the measured ordering temperature for 7 of 9 in our first test but only 1 of 11 in a second, where it gave 0.1 to 2 times the measured one, and it was far too high for a ferromagnetic iodide."}, "notes": ["The couplings are from the energies of collinear orders, with the relaxed crystal held. 12 runs were made, in cells of up to 36 atoms. The k-meshes have 16 to 36 points.", "The Curie–Weiss temperature is much rougher than an ordering temperature, and can have the wrong sign where couplings compete.", "A coupling's neighbours are the number of such pairs that an atom of its first site has, on average.", "With the same couplings, quantum spins S would have mean-field and Curie–Weiss temperatures (S + 1)/S times as large as these classical ones.", "With a U the couplings and magnons may still be too strong. Classical spins order too low, which can hide that in the temperature.", "The values leave out spin–orbit coupling.", "The remaining notes are on the crystal's structure and ground state.", "In our tests on five chlorides and bromides, the gap in r²SCAN with a U was up to 1.5 eV too narrow.", "With spin–orbit coupling a gap in r²SCAN+U+rVV10 is usually too narrow, so it needn't be nearer the real one than the gap without.", "r²SCAN+U+rVV10 can choose the wrong magnetic order, or give one to a crystal that really has none."], "caution": "Some of these results are doubtful; see the notes after them.", "structure": {"cell": {"a": 8.299, "c": 9.237}, "sites": [["Cs", "4d", 0, 0.5, 0.25], ["Mn", "2a", 0, 0, 0], ["I", "4e", 0, 0, 0.3234], ["Br", "8h", 0.2097, 0.2097, 0]], "relaxed_in": "r²SCAN+U+rVV10 (U = 1.7 eV on Mn)", "starting_structure": "a calculated one from the Alexandria database"}, "values": {"curie_temperature_K": null, "mean_field_temperature_K": 805, "curie_weiss_temperature_K": 805, "model_keeps_the_order": true, "magnon_bandwidth_meV": 267, "mean_spins_with_what_they_induce_μB": {"Mn": 3.0}, "chief_couplings": [{"pair": "Mn–Mn", "distance_Å": 7.47, "neighbours": 8, "J_meV": 1.9}, {"pair": "Mn–Mn", "distance_Å": 9.24, "neighbours": 2, "J_meV": 96.6}]}, "ground_state": {"method": "r²SCAN+U+rVV10", "program": "dft", "energy_above_hull_meV_per_atom": 109, "magnetic_order": "ferromagnetic"}, "notes_on_the_results": {"notes": ["They are fitted to E = −Σ J e·e over pairs of unit vectors, so a positive J favours parallel spins. There are 3 couplings, out to 9.2 Å, which take in those of longer bonds. Of the couplings, 1 is too small to tell from none, and taken as none. The fit misses the energies by 5.9 meV per spin, where those energies span 210 meV per spin. So large a misfit could hide weak couplings that matter, so the results are rough.", "All of one atom's couplings add up to: Mn +208 meV.", "In the model this order is stable against every small turn, so no spiral, canting or other order lies lower.", "In a classical Monte Carlo (UppASD) it orders at 280 K, against 805 K in mean field. Its couplings of over a twentieth of the strongest join the spins only into chains. The Monte Carlo's figure then rests on what little holds the order together, and on the shape of the sample that was simulated, so it isn't given as a value. Whether and where the real crystal orders would also depend on quantum fluctuations and on the anisotropy, which is left out.", "The magnons are from linear spin-wave theory without anisotropy, and the stiffness D of ħω = Dq² is 344 meV Å², the geometric mean of three principal values that run from 85 to 5600. That is an exchange stiffness A of 1.3 pJ/m. But the long waves depend too much on distant couplings for that to be given as a value.", "The remaining notes are on the crystal's structure and ground state.", "The crystal's relaxation moved far from the starting structure."]}, "run_times": {"this_property": ["r²SCAN+U+rVV10 single point, 12 runs (spin-polarised): from 10 s (18 atoms, 36 k-points) to 32 s (36 atoms, 16 k-points) on 16 vCPUs (Intel Xeon), summing to 4.5 min.", "UppASD, classical Heisenberg Monte Carlo temperature scan with the model's ground state and spin waves (1 spin and 5 couplings per cell, supercells of some thousands of spins): 29 s on 16 vCPUs (Intel Xeon).", "Together these used 79 vCPU-minutes."]}}